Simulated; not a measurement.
{"formula": "LaY2TaO7", "space_group": "Cmcm", "property": "spin–orbit splittings at the band edges", "method": {"name": "r²SCAN with spin–orbit coupling", "program": "dft", "known_error": "In our tests on 11 semiconductors with no atom heavier than tellurium, r²SCAN's split-off energies were typically 5% under the measured ones (in Carrier and Wei, arXiv:cond-mat/0403409), while its gaps are usually too narrow, and its spin splittings have had only one test against measurement (Sakano et al., arXiv:1205.3005)."}, "notes": ["The bands, and so the gap, were made self-consistent with spin–orbit coupling, with no atom moved.", "The crystal has an inversion, which with time reversal keeps every level twofold, so no band's spins are split.", "Coordinates of k are in the reciprocal axes of the conventional cell.", "The remaining notes are on the crystal's structure and ground state.", "In a wide-gap oxide of Ti, V, Nb, Ta, Mo or W, the gap in r²SCAN is typically 0 to 15% below the measured edge of absorption, by our tests."], "values": {"r²SCAN_gap_without_the_coupling_eV": 4.23, "r²SCAN_gap_with_the_coupling_eV": 4.13, "valence_top_at": "zone-boundary point k = (0, 1, 0)", "conduction_bottom_at": "Γ", "valence_spin_splitting_meV": 0, "valence_spin_splitting_coefficient_α_eV_Å": 0, "conduction_spin_splitting_meV": 0, "conduction_spin_splitting_coefficient_α_eV_Å": 0}, "structure": {"cell": {"a": 7.535, "b": 10.581, "c": 7.6}, "sites": [["La", "4a", 0, 0, 0], ["Y", "8g", 0.2333, 0.266, 0.25], ["Ta", "4b", 0, 0.5, 0], ["O", "4c", 0, 0.1451, 0.25], ["O", "4c", 0, 0.4384, 0.25], ["O", "4c", 0, 0.8614, 0.25], ["O", "16h", 0.1919, 0.3741, 0.5317]], "relaxed_in": "r²SCAN", "starting_structure": "a guess, made by putting other elements into another crystal's structure, and relaxing or resizing it with learned potentials"}, "ground_state": {"method": "r²SCAN", "program": "dft", "energy_above_hull_meV_per_atom": 0, "magnetic_order": "none"}, "notes_on_the_results": {"notes": ["Without the coupling, neither edge is a threefold level that lies clear of the other bands, so no split-off energy is given."]}, "run_times": {"this_property": ["r²SCAN+SOC single point with band energies (22 atoms, 36 k-points, with a search for the band edges over many further k-points): 26 s on 16 vCPUs (AMD EPYC)."]}}